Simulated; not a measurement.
{"fragment": "CH2CHCH2", "formula": "C3H5", "covered_by": "Al(CH3)*, 6 in the cell, or 5.9 a nm²", "face": "IrAl(110)", "about": "Part of a network of reactions for the thermal atomic layer deposition of IrAl on itself. The slab was cut from the crystal at rev-vdW-DF2's lattice (a = 3.006 Å), and is 6.5 Å thick, with its lowest 50% of atoms held and Al and Ir outermost. In rev-vdW-DF2 it had the lowest surface energy, by only 1 to 3%, of 8 endings of 5 low-index faces that aren't polar, each in its smallest cell, at chemical potentials midway between those of the film's equilibria with its two neighbouring solids. In rev-vdW-DF2's tests of this slab with Cl, CO and an adatom, a finer k-mesh than the energies' moved an energy of adsorption by up to 0.04 eV (2.2%), a wider cell (where the site was the same) by 0.02 eV (1.0%), and more held layers by 0.08 eV (4.1%), where the percentages are of those energies' mean size.", "method": "Plane-wave PAW DFT in our DFT code. rev-vdW-DF2 made the structures and vibrations, from starts that learned potentials proposed, and r²SCAN+rVV10, optB88-vdW and RPBE are single points on those structures. optB88-vdW is close kin to rev-vdW-DF2, so their agreement shows little. RPBE has no dispersion, so it binds large fragments too weakly, to the slab and to each other. A star marks what is adsorbed. Energies are electronic, with no zero-point energy unless they say so. PET-MAD ran with D3 dispersion. The slab is Al32Ir32, with its lowest 32 atoms held, in a cell of 1.02 nm² by 27.5 Å, with a dipole correction. Its k-mesh is 2×2 shifted for structures and 3×3 for energies, which are extrapolated from a Gaussian smearing of 0.2 eV. Each energy had a search for lower electronic states. rev-vdW-DF2's also tested for a magnet, and the other methods have spin only where it found one. In a bond or a structure the slab's atoms are marked (s) and the layer's (l), and z is from the slab's highest atom under the layer alone. Atoms count as bonded within 1.22 times the sum of their covalent radii plus 0.1 Å, and hollows of different stacking aren't told apart. Wavenumbers are with the slab held still, so by the reduced mass the stretch of a bond to one of its atoms is too low, by up to about half where that atom is much the lighter. The layer is held still too, so the stretch of a heavy atom's bond to one of its light atoms can be several times too low. The layer's copies are spectators, and whatever the equation names is added to them. Every structure has that same count, which stay whole on the slab but are arranged anew, and its energy is taken against the layer alone, as its own search arranged it, which needn't be the lowest way. What is added can squeeze the spectators into the rest of a small cell, which can cost more than on a wide face at this coverage. Only a metal atom that is added, bare or in a complex, may bond to spectators, and not if one of its ligands is their like. Any other bond to one counts as another species, and so as another step. Whether such a layer would form, or last at a process's temperature, isn't tested here.", "the_layer_alone_in_rev-vdW-DF2": {"copies_by_their_bonds": {"Al to 2 Al and 2 Ir": 6}}, "known_errors": ["Against 9 binding energies of H, O and small molecules on Ru, Rh and Ir, derived from measurements, the mean absolute error was 0.33 eV (29% of the mean size) in rev-vdW-DF2, 0.49 (43%) in r²SCAN+rVV10, 0.33 (29%) in optB88-vdW and 0.29 (25%) in RPBE. In rev-vdW-DF2, all of them were too strong. RPBE's error is mostly that of NH₃ and two alkanes, which it binds too weakly or not at all. In rev-vdW-DF2, 7 differences between them of over 0.2 eV (0.61 on average) were 25% off, and 100% had the right sign. So rev-vdW-DF2 missed our pass mark (0.2 eV and 25%, with differences under 50% off and 85% right in sign). Trends between faces are barely tested. No measured case had a halogen, a precursor or a large ligand, or was on Mo or a compound.", "That check is of clean faces. Among spectators only two values were checked, water's binding among O on Ru and CO's barrier to burning among O on Rh (with 0.44 of a layer, against the measured 0.5), and the mean absolute error was 0.18 eV (20% of the mean size) in rev-vdW-DF2, 0.33 (37%) in r²SCAN+rVV10, 0.18 (21%) in optB88-vdW and 0.27 (30%) in RPBE. These are too few for a pass.", "A lower arrangement may exist. A fragment that is no step's reactant has seldom had such a start.", "Of 161 random states and tops on covered faces, a search twice as long from another seed found one lower by over 0.1 eV for 29 (18%), by 1.12 eV at most, and only a higher one for 25. It found one for 1 of the 2 that had none.", "In 14 random cases with no spin in the narrower cells, VASP's r²SCAN+rVV10 gave the saddles' heights over their two ends within 0.008 eV of this program's on average (1.0% of their mean size), and 0.04 eV at worst."], "search": "The learned potential PET-MAD relaxed 72 starts, and then 32 changes to the lowest. One more had DFT's state on the clean face, held while the spectators settled. Some were set aside, as it bonded to a spectator (30 starts); a spectator broke up (2 starts). Another learned potential relaxed the lowest again. DFT relaxed 6 of the proposed structures.", "reaction": "3 CH4(g) → CH2CHCH2* + 3.5 H2(g)", "its_energy_eV": {"covered": {"rev-vdW-DF2": 4.22, "r²SCAN+rVV10": 4.43, "optB88-vdW": 4.06, "RPBE": 4.63, "range": "0.57 eV, 13% of their mean size (0.37 eV without RPBE)", "signs": "agree"}, "clean": {"rev-vdW-DF2": 1.93, "r²SCAN+rVV10": 2.1, "optB88-vdW": 2.01, "RPBE": 3.01}}, "rise_from_the_clean_face_eV": {"rev-vdW-DF2": 2.29, "r²SCAN+rVV10": 2.33, "optB88-vdW": 2.06, "RPBE": 1.62, "range": "0.71 eV, 34% of their mean size (0.27 eV without RPBE)", "signs": "agree"}, "in_rev-vdW-DF2": {"bonded": "it lies clear of the slab", "bonded_on_the_clean_face": "C to 1 Ir (×3)", "bonds_to_the_slab_Å": "none, and the nearest contact is 6.54 Å", "own_bonds_Å": {"C1–H2": 1.09, "C1–H3": 1.09, "C1–C4": 1.39, "C4–H5": 1.1, "C4–C6": 1.39, "C6–H7": 1.09, "C6–H8": 1.09}, "bader_charge_e": 0.01, "bader_charges_e": {"C1": -0.06, "H2": 0.02, "H3": 0.03, "C4": 0.01, "H5": 0.01, "C6": -0.06, "H7": 0.03, "H8": 0.03}, "work_function_eV": {"the_layer_alone": 4.0, "with_it": 4.0}, "moment_of_the_cell_μB": 1.0, "wavenumbers_cm-1": "39 51 61 72 93 104 420 525 544 773 798 910 980 1013 1201 1240 1383 1470 1477 3038 3050 3055 3149 3150", "to_the_nearest_spectators_Å": ["H7–H(l) 2.66", "H3–H(l) 2.70", "C6–H(l) 3.00"], "structure_Å": "C1 0.00 0.00 6.68; H2 -0.29 -1.04 6.86; H3 -0.80 0.74 6.64; C4 1.33 0.36 6.54; H5 1.56 1.42 6.37; C6 2.40 -0.52 6.60; H7 3.43 -0.18 6.50; H8 2.24 -1.59 6.77; H(l) 3.39 0.78 4.02; H(l) -0.47 2.01 4.28; H(l) 1.76 -1.88 4.01"}, "notes": ["CH2CHCH2* is bound differently on the clean face (C to 1 Ir (×3)), so the two faces' values are of unlike states."], "run_times": ["a search for a fragment's layers with the learned potential PET-MAD (124 atoms): 3,212 s on 16 vCPUs (AMD EPYC).", "anneals by molecular dynamics, and relaxations with a learned potential, and not DFT (94 atoms): 96 s on one shared H100.", "relaxations with a learned potential, and not DFT, 2 runs (94 to 102 atoms): 1 s each on one shared H100.", "rev-vdW-DF2 relaxation of a slab in our DFT code, 11 runs (94 to 102 atoms): 83 to 1,254 s each on 16 vCPUs (AMD EPYC, Intel Xeon).", "rev-vdW-DF2 single point on a slab in our DFT code, with a search for lower electronic states, 5 runs (94 to 102 atoms): 30 to 1,207 s each on 16 vCPUs (AMD EPYC, Intel Xeon).", "a search for a fragment's poses with the learned potential PET-MAD (72 atoms): 287 s on 16 vCPUs (AMD EPYC).", "a search for a fragment's poses among spectators with the learned potential PET-MAD (102 atoms): 530 s on 16 vCPUs (AMD EPYC).", "a search for spectators' places around a held fragment with the learned potential PET-MAD (102 atoms): 183 s on 16 vCPUs (Intel Xeon).", "r²SCAN+rVV10 single point on a slab in our DFT code, with a search for lower electronic states (94 atoms): 93 s on 16 vCPUs (AMD EPYC).", "optB88-vdW single point on a slab in our DFT code, with a search for lower electronic states (94 atoms): 129 s on 16 vCPUs (Intel Xeon).", "RPBE single point on a slab in our DFT code, with a search for lower electronic states (94 atoms): 28 s on 16 vCPUs (AMD EPYC).", "rev-vdW-DF2 force constants of an adsorbate by finite differences in our DFT code, 2 runs (102 atoms): 893 to 1,080 s each on 16 vCPUs (Intel Xeon).", "rev-vdW-DF2 single point on a slab in our DFT code, with a search for lower electronic states (102 atoms): 139 s on 32 vCPUs (AMD EPYC).", "r²SCAN+rVV10 single point on a slab in our DFT code, with a search for lower electronic states (102 atoms): 401 s on 32 vCPUs (Intel Xeon).", "optB88-vdW single point on a slab in our DFT code, with a search for lower electronic states (102 atoms): 105 s on 32 vCPUs (AMD EPYC).", "RPBE single point on a slab in our DFT code, with a search for lower electronic states (102 atoms): 766 s on 32 vCPUs (Intel Xeon)."]}